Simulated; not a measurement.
{"formula": "BaCuSF", "space_group": "P4/nmm", "property": "the gap and the moments in a hybrid functional", "method": {"name": "a hybrid functional, starting from the crystal as relaxed in r²SCAN", "program": "dft", "settings": {"hybrid": "B3LYP"}, "run_in": "B3LYP", "as_run": ["The DFT code calculated the crystal as relaxed in r²SCAN, with no atom moved, in B3LYP, which has 20% exact exchange at every range, with parameters fitted to molecules."], "in_general": "Bands and any moments are made self-consistent in the hybrid from the ground state's magnetic order, with atoms held and without spin–orbit coupling. The less a crystal screens, the more exact exchange it needs. In our tests against 125 nonmagnetic solids' measured gaps, HSE06 was mostly nearer where PBE0 gave under 5 eV, which averaged 0.5 too wide. PBE0 was nearer above. Beyond 6.5 eV both fell short. The DFT code gives the levels and the moments, and our own scripts find the band edges among them."}, "notes": ["The DFT code calculated the crystal as relaxed in r²SCAN, with no atom moved, in B3LYP, which has 20% exact exchange at every range, with parameters fitted to molecules."], "structure": {"origin_choice": 2, "cell": {"a": 4.092, "c": 9.071}, "sites": [["Ba", "2c", 0.25, 0.25, 0.3209], ["Cu", "2a", 0.75, 0.25, 0], ["S", "2c", 0.25, 0.25, 0.8568], ["F", "2b", 0.75, 0.25, 0.5]], "relaxed_in": "r²SCAN", "starting_structure": "a calculated one from the Materials Project"}, "values": {"band_gap_by_B3LYP_in_eV": 3.18}, "notes_on_the_results": {"notes": ["Band gap (B3LYP): 3.18 eV, direct, at Γ. r²SCAN's own gap is 1.86 eV, and direct."]}, "run_times": {"this_calculation": ["B3LYP single point (8 atoms, 64 k-points): 14 s on 16 vCPUs (AMD EPYC)."]}}